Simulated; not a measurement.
{"formula": "La4Co2Ag", "space_group": "Cmcm", "property": "electric field gradients and quadrupole couplings", "method": {"name": "r²SCAN", "program": "dft", "known_error": "In our tests on 74 crystals, 83 quadrupole couplings of various elements lay typically 10% from the measured ones, and within 25% four times in five, though small ones can be far off."}, "notes": ["The gradients are for atoms at rest. Vzz is the tensor's principal value of largest size. A coupling is the size of eQVzz/h, for the isotope's tabulated quadrupole moment Q (Stone, IAEA, INDC(NDS)-0833, 2021). A site's number counts its element's sites in the structure's order.", "At La1, La2, La3 and Ag, a coarser mesh of k-points may change the gradient by up to a quarter, or by 0.04 × 10²¹ V/m² where it is small.", "The remaining notes are on the crystal's structure and ground state.", "r²SCAN puts the magnetic metals Cr, Fe and Co too low in energy beside many of their compounds, so one that has been made can seem unstable, most of all where that element is among its competing phases."], "caution": "Some of these results are doubtful; see the notes after them.", "structure": {"cell": {"a": 4.685, "b": 11.945, "c": 13.287}, "sites": [["La", "4a", 0, 0, 0], ["La", "4c", 0, 0.4103, 0.25], ["La", "8f", 0, 0.2806, 0.6042], ["Co", "8f", 0, 0.3961, 0.0453], ["Ag", "4c", 0, 0.1063, 0.25]], "relaxed_in": "r²SCAN", "starting_structure": "a calculated one from the Alexandria database"}, "values": {"sites": {"La1": {"Vzz_1e21_V_per_m2": -9.07, "asymmetry": 0.18, "isotope": "139La", "quadrupole_coupling_size_MHz": 45.2, "highest_NQR_line_MHz": 9.65}, "La2": {"Vzz_1e21_V_per_m2": 2.12, "asymmetry": 0.17, "isotope": "139La", "quadrupole_coupling_size_MHz": 10.6, "highest_NQR_line_MHz": 2.26}, "La3": {"Vzz_1e21_V_per_m2": 18.2, "asymmetry": 0.37, "isotope": "139La", "quadrupole_coupling_size_MHz": 90.7, "highest_NQR_line_MHz": 19.2}, "Co": {"Vzz_1e21_V_per_m2": 7.1, "asymmetry": 0.86, "Vzz_axis": "towards a neighbouring La", "isotope": "59Co", "quadrupole_coupling_size_MHz": 72.1, "highest_NQR_line_MHz": 14.2}, "Ag": {"Vzz_1e21_V_per_m2": 3.26, "asymmetry": 0.43}}}, "ground_state": {"method": "r²SCAN", "program": "dft", "energy_above_hull_meV_per_atom": 76, "magnetic_order": "none"}, "notes_on_the_results": {"notes": ["By Löwdin's projections, Co's d orbitals hold 7.98 electrons, and dxy + dx²−y² − (dxz + dyz)/2 − dz² is 0.00, with z along the axis of Vzz. These counts move charge from anions to cations, so they compare only between sites with like neighbours, and to about 0.03 electron. A positive imbalance makes Vzz more positive, but uneven p orbitals, which aren't counted, often outweigh it.", "Where the asymmetry is near 1, Vzz's sign and axis say little."]}, "run_times": {"this_property": ["r²SCAN single point with electric field gradients, 2 runs (14 atoms): 22 s (288 k-points) and 55 s (576 k-points) on 16 vCPUs.", "r²SCAN single point (14 atoms, 288 k-points): 35 s on 16 vCPUs (AMD EPYC).", "Together these used 30 vCPU-minutes."]}}